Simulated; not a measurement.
{"formula": "CaTiTeO6", "space_group": "P312", "property": "point defect", "of": {"defect": "Tb on Ca's site"}, "method": {"name": "r²SCAN supercell at one k-point, searched from several starting structures in PBEsol, corrected for its size, and set against HSE06's band edges, with the 4f electrons of Tb held in the core, as many as Tb³⁺ has", "program": "VASP 6.6.1, with our DFT code for the band edges and the permittivity, and pydefect 0.10.1 for the correction", "known_error": "This sort of defect wasn't checked systematically, but donors' levels deeper than 0.1 eV were 0.4 eV from measured ones on average, and anion vacancies' 0.6 eV; any level at which the 4f shell of Tb gains or loses an electron is missing, and so is any charge that needs one; formation energies were 0.5 eV off for Schottky and Frenkel pairs, nearly all in halides, and a like calculation of neutral oxygen vacancies was 0.8 eV off."}, "notes": ["Charges from +1 to −1 were calculated, in a supercell of 72 atoms whose images lie 10.0 Å apart. There, at one mean-value k-point, away from Γ, VASP relaxed ten defect structures with PBEsol, and then, with r²SCAN, the best at each charge that the defect held. A relaxation stops, often at its first step in the second functional, once it is predicted to gain under 4 meV more in the first or 8 meV in the second, and that gain is counted. One that runs out of steps may have up to 50 meV left. The size correction (after Kumagai and Oba) uses a static permittivity of 9.3 to 15.8 by axis.", "The competing phases have Tb only as trivalent, so a real phase with another valence could raise the defect's least cost.", "The 4f electrons of Tb are held in the core, so any band edge, level or trapping that they would bring is left out.", "This Tb has its usual valence at a charge of +1, so at −1 the last electrons may be trapped on the host's atoms beside it. Only the nearest neighbours are listed, so longer bonds may be left out. In such a compound of Ti, HSE06's gap may be too wide as well as too narrow, and the levels' depths err with it. The edges' error also passes into the formation energies of charged states, and of those with a shallow or localised carrier.", "The remaining notes are on the crystal's structure and ground state.", "In a wide-gap oxide of Ti, V, Nb, Ta, Mo or W, the gap in r²SCAN is typically 0 to 15% below the measured edge of absorption, by our tests."], "caution": "Some of these results are doubtful; see the notes after them.", "values": {"host_band_gap_eV": 4.29, "stable_charges": null, "transition_levels": [{"charges": "+1/0", "above_valence_band_eV": null, "below_conduction_band_eV": null}], "formation_energy_with_fermi_level_at_valence_band_top_eV": {"+1": -2.73, "0": null}, "formation_energy_with_fermi_level_in_mid_gap_eV": -0.58, "growth_for_these_energies": {"favours_the_defect": "most", "chemical_potentials_from_elements_at_0_K_eV": {"Tb": -8.74, "Ca": -6.49}, "in_equilibrium_with": ["O₂ gas at 1000 K and 1 bar", "solid TiO₂ from the Materials Project", "solid Tb₂TeO₆ (structure by analogy)", "solid Tb₂Te₄O₁₁ from the Materials Project"]}}, "structure": {"cell": {"a": 5.16, "c": 5.007}, "sites": [["Ca", "1a", 0, 0, 0], ["Ti", "1d", "1/3", "2/3", 0.5], ["Te", "1f", "2/3", "1/3", 0.5], ["O", "6l", 0.3758, 0.0061, 0.7131]], "relaxed_in": "r²SCAN", "starting_structure": "a calculated one, made by putting other elements into a structure from the Materials Project or the Crystallography Open Database and relaxing it with the learned potential PET-OMat"}, "ground_state": {"method": "r²SCAN", "program": "our DFT code", "energy_above_hull_meV_per_atom": 0, "magnetic_order": "none"}, "notes_on_the_results": {"notes": ["Aligned by the mean electrostatic potential, HSE06's valence-band top lies 0.78 eV below r²SCAN's, and its conduction-band bottom 0.46 eV above r²SCAN's, whose gap is 3.06 eV with the supercell's settings. These values leave out spin–orbit coupling, which hardly changes the ground state's gap. Unless it is said below, a deep level stays put while those edges move, so its depth changes by that edge's shift.", "The level (+1/0) isn't settled: at a charge of 0, the search for a trapped electron found only one that has at most a quarter of its orbital on any one atom, and whose depth this method can't give. Such a carrier can still be a small polaron that one atom shares with its neighbours. By r²SCAN or r²SCAN+rVV10, with the self-interaction taken out, most that we examined had over two thirds of their orbital on seven atoms.", "At a charge of +1, it has 6 O at 2.34 Å, where Ca had 6 O at 2.40 Å. At a charge of −1, it has 6 O at 2.25 to 2.41 Å, where Ca had 6 O at 2.40 Å.", "These further numbers aren't settled. At a charge of 0 the search for a trapped electron found one that is bound by 0.62 eV, but only 17% of it lies on its leading atom. The distortion that traps the electron costs 0.89 eV, so that its light would peak at 2.78 eV.", "At a charge of −1, but for the move of the conduction-band bottom to HSE06's, electrons are bound hardly more deeply than in the perfect crystal, if at all, and may lie on the host. So that charge isn't counted. Whether a charge more negative than 0 is stable isn't known, since that turns on an energy that this method can't give.", "These numbers aren't settled, and are only for information. The charges that came out stable are +1 and −1. With the Fermi level at the valence-band top, the formation energy came out at 1.50 eV or less at a charge of 0 and 5.05 eV at −1. A bound isn't a run's energy, but that of the next charge with a weakly bound carrier added. Counted from the valence-band top, the runs put the level (+1/−1) at 3.89 eV.", "O₂ is taken as no richer than at 1000 K and 1 bar, and all else is at 0 K. With the Fermi level less than 2.73 eV above the valence-band top its energy is below zero, so it would form until it had pushed the Fermi level back."]}, "run_times": {"this_property": ["Our DFT code, r²SCAN single point (9 atoms, 96 k-points): 6 s on 4 vCPUs (AMD EPYC).", "Our DFT code, HSE06 single point with band energies (9 atoms, 4×4×4 k-mesh, bands at 2 k-points): 20 s on 16 vCPUs (AMD EPYC).", "Our DFT code, r²SCAN single point with band energies (9 atoms, 6×6×6 k-mesh, bands at 4 k-points): 8 s on 4 vCPUs (AMD EPYC).", "Our DFT code, r²SCAN DFPT Γ-point phonons, permittivity and Born charges with their ground state (9 atoms, 96 k-points, further k-points of its own for the field's response): 18 s on 16 vCPUs (AMD EPYC).", "pydefect, finite-size charge corrections, 16 runs: 2 to 3 s each on 4 vCPUs (Intel Xeon), summing to 34 s.", "Its runs, timed or not, include those on the perfect crystal, and any on an element, but not those behind its hull of competing phases."]}}